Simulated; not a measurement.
{"formula": "Tl2BiP2S7", "space_group": "C2/c", "property": "relaxed structure and ground state", "method": {"name": "r²SCAN+D3", "program": "dft", "in_general": "The crystal is relaxed with density functional theory in a plane-wave PAW code, using r²SCAN+D3, with spin. That is r²SCAN, a meta-GGA functional, with the D3(BJ) correction for dispersion forces. DFT starts from a learned potential's guess (PET-MAD or PET-OMat) where that lies near the starting structure, and from the starting structure too where the guess goes far. A few collinear magnetic orders are tried wherever a moment survives, and the relaxation keeps the starting symmetry unless such an order lowers it. All this is at 0 K, for perfectly ordered crystals, without zero-point energy, spin–orbit coupling or a Hubbard U. D3 adds an attraction between pairs of atoms, whose strength goes by their elements and their numbers of neighbours. It is used with Becke–Johnson damping and without its three-body term. D4 has one, but its pair terms differ too, since they depend on charges and have other fitted numbers. In the binding between layers, chains or molecules, that difference outweighed the triples in about half of 38 crystals that we compared. For some elements the pairs' strength can change abruptly with the number of neighbours, which put steps of up to 75 meV per atom in the energies of their measured crystals as we scaled the cells. Such steps turned up with Cr, Mn, Fe, Co, Ni, Ge, Mo, Tc, Ru, Pd, In, Sn, W, Re, Tl and Pb, though seldom with some of them.", "caveats": ["Spin–orbit coupling, which is left out, may narrow this gap. In our tests on 266 insulators with bismuth, pooled over methods from PBE and r²SCAN to hybrids and G₀W₀, it took 0.45 eV off the gap in the median, and up to 1.7."]}, "notes": ["The dispersion term of r²SCAN+D3 can change abruptly with an atom's number of neighbours. As we scaled measured crystals' cells, this put steps of up to 6 meV per atom in the energies of some with Tl. We didn't check this crystal or its elements' references for such a step. One could make its cell and energy wrong."], "caution": "Some of these results are doubtful; see the notes after them.", "values": {"volume_Å3_per_atom": 25.58, "density_g_per_cm3": 4.89, "formation_energy_eV_per_atom": -0.479, "band_gap_eV": 2.32, "least_direct_gap_eV": 2.42, "magnetic_order": "none"}, "structure": {"cell": {"a": 23.06, "b": 6.698, "c": 18.547, "beta": 120.98}, "sites": [["Tl", "8f", 0.0104, 0.0297, 0.3835], ["Tl", "8f", 0.1821, 0.4937, 0.526], ["Bi", "8f", 0.1617, 0.4507, 0.7446], ["P", "8f", 0.0492, 0.4757, 0.8102], ["P", "8f", 0.1628, 0.0078, 0.1354], ["S", "8f", 0.027, 0.4781, 0.9003], ["S", "8f", 0.0978, 0.2226, 0.8079], ["S", "8f", 0.0989, 0.2288, 0.5846], ["S", "8f", 0.1012, 0.2827, 0.3067], ["S", "8f", 0.1054, 0.2582, 0.1012], ["S", "8f", 0.2177, 0.032, 0.7642], ["S", "8f", 0.2292, 0.0143, 0.0926]], "relaxed_in": "r²SCAN+D3", "starting_structure": "a measured one from the Crystallography Open Database", "before_relaxation": {"space_group": "C2/c", "cell": {"a": 22.964, "b": 6.694, "c": 18.472, "beta": 121.2}, "sites": [["Tl", "8f", 0.011, 0.0234, 0.3864], ["Tl", "8f", 0.1819, 0.4988, 0.5269], ["Bi", "8f", 0.1605, 0.4558, 0.7454], ["P", "8f", 0.0488, 0.4824, 0.8112], ["P", "8f", 0.1624, 0.0021, 0.1348], ["S", "8f", 0.0242, 0.4837, 0.8996], ["S", "8f", 0.0985, 0.2295, 0.8104], ["S", "8f", 0.0986, 0.2356, 0.5827], ["S", "8f", 0.1015, 0.2754, 0.3088], ["S", "8f", 0.1048, 0.252, 0.0982], ["S", "8f", 0.2168, 0.0349, 0.7642], ["S", "8f", 0.2305, 0.0085, 0.0931]]}}, "measured": ["Measured at 175 K: a = 22.964 Å, b = 6.694 Å, c = 18.472 Å and β = 121.20° (McGuire et al., Chemistry of Materials, 2005; COD 4000519). The relaxed volume is 1.1% larger. In the measured cell, the relaxed fractional coordinates put every atom within 0.07 Å of its measured place."], "notes_on_the_results": {"notes": ["Relaxed Tl₂BiP₂S₇: space group C2/c, 48 atoms in the primitive cell, 25.58 Å³ per atom, 4.89 g/cm³", "Neighbours: Tl1 has 9 S at 3.21 to 3.55 Å [1 more S at 3.96 Å]. Tl2 has 8 S at 3.11 to 3.77 Å [1 more S at 3.96 Å]. Bi has 7 S at 2.77 to 3.03 Å. P1 has 3 S (1 at 1.98, 1 at 2.03 and 1 at 2.04 Å) and 1 P at 2.22 Å. P2 has 4 S at 2.03 to 2.07 Å. S1 has 1 P at 1.98 Å and 3 Tl (1 at 3.11, 1 at 3.31 and 1 at 3.42 Å). S2, S4 and S5 have 1 P at 2.03 to 2.04 Å, 1 Bi at 2.77 to 3.00 Å and 2 Tl at 3.21 to 3.55 Å. S3 and S7 have 1 P at 2.04 to 2.06 Å, 1 Bi at 2.77 to 2.95 Å and 3 Tl at 3.19 to 3.70 Å. S6 has 1 P at 2.07 Å, 2 Bi at 2.92 and 3.03 Å and 1 Tl at 3.36 Å. The shortest Bi–P distance is 3.39 Å and Tl–P 3.58 Å.", "DFT ends in this structure both from the starting structure and from a learned potential's guess.", "Formation energy: −0.479 eV per atom, from hcp Tl (space group P6_3/mmc), rhombohedral Bi (space group R-3m), black P (space group Cmce; measured enthalpies usually start from red P or else from white P, which lies higher) and orthorhombic S₈ (space group Fddd).", "D3's coefficients for Tl aren't steady in this crystal. As its lengths go from 85% to 102%, their change moves D3's energy by 11.7 meV per atom, by the program s-dftd3. In our tests of HSE06+D3, crystals in which it moved by over 8 meV per atom typically came out 2% larger in volume than in r²SCAN+rVV10, and others 3% smaller. So this cell and its energy may be false.", "Magnetism: no moments survive from a start with parallel spins.", "Band gap (r²SCAN+D3): 2.32 eV, indirect, from a point near k = (0, 0.33, 0) to a point near k = (0.38, 0, −0.43). The least direct gap is 2.42 eV, at a point near k = (0.33, 0, −0.5). Spin–orbit coupling, which is left out, may narrow this gap. In our tests on 266 insulators with bismuth, pooled over methods from PBE and r²SCAN to hybrids and G₀W₀, it took 0.45 eV off the gap in the median, and up to 1.7. Here k is in the reciprocal axes of the conventional cell."], "on_the_method": {"caveats": ["D3's coefficients for Tl aren't steady in this crystal. As its lengths go from 85% to 102%, their change moves D3's energy by 11.7 meV per atom, by the program s-dftd3. In our tests of HSE06+D3, crystals in which it moved by over 8 meV per atom typically came out 2% larger in volume than in r²SCAN+rVV10, and others 3% smaller. So this cell and its energy may be false.", "D3's coefficients change steeply with this crystal's size, which may have given it a false cell, energy, modulus or magnetic order."]}}, "run_times": {"this_calculation": ["The learned potential PET-MAD, first guess at the structure, which DFT may not use (48 atoms): 35 s on 4 vCPUs (AMD EPYC).", "r²SCAN+D3 single point, 2 runs (48 atoms, 10 k-points, spin-polarised): 18 to 27 s each on 16 vCPUs (AMD EPYC).", "r²SCAN+D3 relaxation, 4 runs (48 atoms): from 17 s (9 k-points, 6 steps) to 37 s (10 k-points, 11 steps) on 16 vCPUs (AMD EPYC), summing to 93 s.", "r²SCAN+D3 single point with band energies, 3 runs (48 atoms, 10 k-points): from 15 s (bands at 11 k-points) to 29 s (bands at 43 k-points) on 16 vCPUs (AMD EPYC), summing to 68 s.", "s-dftd3, D3 dispersion energies at several volumes (48 atoms): 2 s on 4 vCPUs (AMD EPYC).", "Together these used 57 vCPU-minutes."]}}